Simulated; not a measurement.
{"formula": "RhPd6Ag", "space_group": "C2/m", "property": "magnetic ordering temperature, exchange couplings and magnons", "method": {"name": "r²SCAN linear response, with a classical Monte Carlo", "program": "The DFT code and UppASD 6.0.2"}, "notes": ["The spins are turned slightly, with all the electrons free to relax, and the energy is mapped on E = −Σ J e·e over pairs of unit vectors, so a positive J favours parallel spins.", "The Curie–Weiss temperature is much rougher than an ordering temperature, and can have the wrong sign where couplings compete.", "A coupling's neighbours are the number of such pairs that an atom of its first site has, on average.", "An element's sites are numbered as they come in the structure.", "The remaining notes are on the crystal's structure and ground state.", "r²SCAN can give a metal moments that are too large, or that the real one lacks, and can choose the wrong order."], "caution": "The crystal's structure or ground state is in some doubt; see the notes after the results.", "structure": {"cell": {"a": 8.79, "b": 3.918, "c": 7.848, "beta": 116.43}, "sites": [["Rh", "2a", 0, 0, 0], ["Pd", "4i", 0.2489, 0, 0.3717], ["Pd", "4i", 0.2504, 0, 0.8785], ["Pd", "4i", 0.4979, 0, 0.7559], ["Ag", "2c", 0, 0, 0.5]], "relaxed_in": "r²SCAN", "starting_structure": "a calculated one from the Alexandria database"}, "values": {"curie_temperature_K": 465, "mean_field_temperature_K": 677, "curie_weiss_temperature_K": 539, "model_keeps_the_order": true, "magnon_bandwidth_meV": 917, "spin_wave_stiffness_meV_Å2": 701, "exchange_stiffness_pJ_per_m": 8.2, "mean_spins_with_what_they_induce_μB": {"Rh": 1.42, "Pd1": 0.31, "Pd2": 0.41, "Pd3": 0.34}, "chief_couplings": [{"pair": "Rh–Pd3", "distance_Å": 2.73, "neighbours": 4, "J_meV": 26.0}, {"pair": "Pd2–Pd2", "distance_Å": 2.74, "neighbours": 2, "J_meV": 9.3}, {"pair": "Pd2–Pd3", "distance_Å": 2.74, "neighbours": 2, "J_meV": 5.5}, {"pair": "Pd2–Pd3", "distance_Å": 2.79, "neighbours": 2, "J_meV": 6.5}, {"pair": "Rh–Pd1", "distance_Å": 2.76, "neighbours": 2, "J_meV": 20.3}, {"pair": "Pd1–Pd3", "distance_Å": 2.76, "neighbours": 2, "J_meV": 5.4}, {"pair": "Pd1–Pd3", "distance_Å": 2.82, "neighbours": 2, "J_meV": 6.5}, {"pair": "Rh–Pd2", "distance_Å": 2.77, "neighbours": 6, "J_meV": 24.7}, {"pair": "Pd1–Pd2", "distance_Å": 2.78, "neighbours": 2, "J_meV": 9.0}, {"pair": "Pd1–Pd1", "distance_Å": 2.8, "neighbours": 2, "J_meV": 9.0}]}, "ground_state": {"method": "r²SCAN", "program": "dft", "energy_above_hull_meV_per_atom": 44, "magnetic_order": "ferromagnetic"}, "notes_on_the_results": {"notes": ["In this calculation it is a metal.", "All of one atom's couplings add up to: Rh +313, Pd1 +95.7, Pd2 +156, Pd3 +118 meV. The model fades them out between 12 and 24 Å, and each sum is of the faded ones, though the chief couplings are given whole.", "In the model this order is stable against every small turn, so no spiral, canting or other order lies lower.", "Near its ordering temperature its more weakly coupled spins have lost most of their order, which loosens the ties among the rest. So that temperature is from a second Monte Carlo, on a larger sample that is shaped for the stiffness left there. It is only an estimate, and may be the temperature at which the order spreads across one of that sample's layers. Pairs with the small moments of Pd1, Pd2 and Pd3 carry 97% of the couplings. Such moments change their size as they turn, which the model leaves out, so the temperatures are rough.", "The magnons are from linear spin-wave theory without anisotropy. Their stiffness is the geometric mean of three principal values that run from 600 to 760 meV Å². The higher magnons would be broadened by the electrons' spin flips.", "The response is on a k-mesh of 810 points, with a smearing of 0.1 eV.", "A metal's distant couplings converge slowly. In our test on 142 metals of up to 16 atoms, by the force theorem, a k-mesh 1.5 times as fine, with the couplings faded out by 36 Å, changed the mean-field temperature by a median 1%. It changed those stiffnesses and magnon speeds that we would give as values by a median 3%, and one in ten by over 14%, and it reversed the order's stability against small turns in 9 of the metals.", "The remaining notes are on the crystal's structure and ground state.", "The ground state leaves out spin–orbit coupling, which is strong on Rh, and can change or remove the moments, and with them the order and any gap."]}, "run_times": {"this_property": ["r²SCAN single point (8 atoms, 120 k-points, spin-polarised, light settings): 9 s on 4 vCPUs (Intel Xeon).", "r²SCAN single point with exchange couplings (8 atoms, 810 k-points, spin-polarised): 11 min on 16 vCPUs (Intel Xeon).", "UppASD, classical Heisenberg Monte Carlo temperature scan with the model's ground state and spin waves (7 spins and 11,704 couplings per cell, supercells of some thousands of spins): 9.5 min on 4 vCPUs (AMD EPYC).", "UppASD, classical Heisenberg Monte Carlo temperature scan on a larger sample (a supercell of some tens of thousands of spins): 29 min on 16 vCPUs (AMD EPYC).", "Together these used 11 vCPU-hours."]}}